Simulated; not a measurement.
{"formula": "Ti6GaSb2", "space_group": "P-62m", "property": "electric field gradients and quadrupole couplings", "method": {"name": "r²SCAN", "program": "dft", "known_error": "In our tests on 74 crystals, 83 quadrupole couplings of various elements lay typically 10% from the measured ones, and within 25% four times in five, though small ones can be far off."}, "notes": ["The gradients are for atoms at rest. Vzz is the tensor's principal value of largest size. A coupling is the size of eQVzz/h, for the isotope's tabulated quadrupole moment Q (Stone, IAEA, INDC(NDS)-0833, 2021). A site's number counts its element's sites in the structure's order.", "Spin–orbit coupling is left out, which can move the gradients at and beside Sb. In our tests it moved some heavy elements' by next to nothing, and Bi's in Bi₂Se₃ by over half."], "caution": "Some of these results are doubtful; see the notes after them.", "structure": {"cell": {"a": 7.107, "c": 3.717}, "sites": [["Ti", "3f", 0.3954, 0, 0], ["Ti", "3g", 0.7595, 0, 0.5], ["Ga", "1a", 0, 0, 0], ["Sb", "2d", "1/3", "2/3", 0.5]], "relaxed_in": "r²SCAN", "starting_structure": "a calculated one from the Open Quantum Materials Database"}, "values": {"sites": {"Ti1": {"Vzz_1e21_V_per_m2": -3.68, "asymmetry": 0.7, "isotope": "49Ti", "quadrupole_coupling_size_MHz": 22.0, "highest_NQR_line_MHz": 4.47}, "Ti2": {"Vzz_1e21_V_per_m2": -1.3, "asymmetry": 0.41, "isotope": "49Ti", "quadrupole_coupling_size_MHz": 7.77, "highest_NQR_line_MHz": 1.64}, "Ga": {"Vzz_1e21_V_per_m2": -5.23, "asymmetry": 0.0, "isotope": "69Ga", "quadrupole_coupling_size_MHz": 21.6, "highest_NQR_line_MHz": 10.8}, "Sb": {"Vzz_1e21_V_per_m2": 5.43, "asymmetry": 0.0, "Vzz_axis": "along c", "isotope": "121Sb", "quadrupole_coupling_size_MHz": 71.4, "highest_NQR_line_MHz": 21.4}}}, "ground_state": {"method": "r²SCAN", "program": "dft", "energy_above_hull_meV_per_atom": 16, "magnetic_order": "none"}, "notes_on_the_results": {"notes": ["By Löwdin's projections, Sb's p orbital along the axis of Vzz holds 1.28 electrons, and the two across it 1.32 each on average. These counts move charge from anions to cations, so they compare only between sites with like neighbours, and to about 0.03 electron. In our tests an imbalance of under 0.2 electron followed the gradient poorly.", "At Ti1, Ti2 and Ga, a coarser mesh of k-points may change the gradient by up to a quarter, or by 0.04 × 10²¹ V/m² where it is small."]}, "run_times": {"this_property": ["r²SCAN single point with electric field gradients (9 atoms, 3,168 k-points): 24 s on 16 vCPUs (AMD EPYC).", "r²SCAN single point with electric field gradients (9 atoms, 1,377 k-points): 32 s on 4 vCPUs (AMD EPYC).", "r²SCAN single point (9 atoms, 637 k-points): 27 s on 4 vCPUs (AMD EPYC).", "Together these used 10 vCPU-minutes."]}}